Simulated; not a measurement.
{"formula": "La3AlSe2", "space_group": "Immm", "property": "band gap", "method": {"name": "HSE06, without phonons or spin–orbit coupling", "program": "dft", "known_error": "In our tests HSE06 closed several narrow gaps, of up to 0.3 eV, and an optical one of 0.75 eV. A zero can also be false where the real crystal has a lower symmetry."}, "notes": ["The calculation keeps the crystal's symmetry, so it could miss a gap that needs orbitals or charges to order, or atoms to pair."], "structure": {"cell": {"a": 4.255, "b": 6.185, "c": 13.539}, "sites": [["La", "2a", 0, 0, 0], ["La", "4i", 0, 0, 0.3274], ["Al", "2d", 0.5, 0, 0.5], ["Se", "4j", 0.5, 0, 0.1657]], "relaxed_in": "r²SCAN+rVV10", "starting_structure": "a guess, made by putting other elements into a known structure and scaling its cell"}, "values": {"band_gap_eV": 0.0}, "ground_state": {"method": "r²SCAN+rVV10", "program": "dft", "energy_above_hull_meV_per_atom": 79, "band_gap_eV": 0.0, "magnetic_order": "none"}, "run_times": {"this_property": ["HSE06 single point with band energies (6 atoms, 135 k-points, bands at 9 k-points): 23 s on 16 vCPUs (AMD EPYC)."]}}